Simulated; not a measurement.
{"formula": "BiSnMoO6", "space_group": "P4_2nm", "property": "orbital make-up of the electronic states", "method": {"name": "r²SCAN+U (U = 2.7 eV on Mo), with Löwdin's projections of the states", "program": "our DFT code", "known_error": "In our tests on eleven compounds of Cr to Ni, VASP's U, which acts on other orbitals than our DFT code's, gave the d states 1 to 9 points more of the valence edge, in one made the lowest empty state another band's, and moved the d states' centre up by up to 0.4 eV and the anion's p down by up to 0.6 in the five where those were compared, while another choice of orbitals often changes a share by 10 to 60% of itself."}, "notes": ["Our DFT code projects the states on free atoms' orbitals, made orthogonal by Löwdin's method, and our own script averages over energy, so counts and shares are approximate.", "A shell's centre is the mean energy of the middle 80% of its filled states, over all its element's atoms, and its marks are the means around their 10% and 90% points. Its count includes its share of the bonds, so a formally empty shell has one too.", "What a shell has below the lowest energy that is counted, as in the 2s bands of N, O and F, is left out, so its count can be short.", "Energies are from the valence-band top, and states are counted down to −12 eV, or −17 for Bi 6s and Sn 5s. A shell may have gaps between its marks, so its centre is a mean and needn't be a level. Weight in a distant band can pull a mark far out, and the centre too.", "The U lowers the filled states of the shell that it acts on and raises the empty ones, so these figures depend on its size.", "The shares of the highest filled and the lowest empty state are means over any states that are degenerate with them. Those within 0.3 eV can differ, since a flatter band nearby can outweigh that state.", "The rest of the states lies in shells that aren't named, such as most elements' outer s, or in no orbital, as between the atoms. Most metals' empty p shells aren't projected on, so their neighbours' counts and shares take in part of that weight.", "These states are calculated without spin–orbit coupling, which would split Bi 6p and Sn 5p.", "The remaining notes are on the crystal's structure and ground state.", "The gap in r²SCAN+U may be too narrow, but a U on Mo or W can also open a gap in a crystal that is really a metal.", "r²SCAN+U can choose the wrong magnetic order, or give one to a crystal that really has none.", "A U can give moments to a compound with one d electron that really has none, as it does the metal SrVO₃, and VO₂, whose ions really pair."], "caution": "The crystal's structure or ground state is in some doubt; see the notes after the results.", "values": {"filled_shells": {"Bi 6s": {"electrons_per_atom": 1.7, "centre_eV": -8.65, "lower_mark_eV": -10.7, "upper_mark_eV": -1.0}, "Bi 6p": {"electrons_per_atom": 1.2, "centre_eV": -5.06, "lower_mark_eV": -6.9, "upper_mark_eV": -2.7}, "Sn 5s": {"electrons_per_atom": 0.7, "centre_eV": -7.94, "lower_mark_eV": -9.0, "upper_mark_eV": -4.7}, "Sn 5p": {"electrons_per_atom": 0.9, "centre_eV": -5.55, "lower_mark_eV": -7.0, "upper_mark_eV": -3.1}, "Mo 4d": {"electrons_per_atom": 3.5, "centre_eV": -4.81, "lower_mark_eV": -7.1, "upper_mark_eV": -1.3}, "O 2p": {"electrons_per_atom": 4.9, "centre_eV": -3.97, "lower_mark_eV": -6.8, "upper_mark_eV": -1.9}}, "shares_within_0.3_eV_of_the_valence_band_top_percent": {"O 2p": 57, "Mo 4d": 23, "Bi 6s": 11, "Bi 6p": 2, "Sn 5s": 2, "Sn 5p": 1, "the rest": 3}, "shares_within_0.3_eV_of_the_conduction_band_bottom_percent": {"Mo 4d": 59, "O 2p": 28, "Bi 6p": 6, "Sn 5p": 2, "Sn 5s": 1, "Bi 6s": 1, "the rest": 5}, "shares_of_the_highest_filled_state_percent": {"O 2p": 58, "Mo 4d": 21, "Bi 6s": 12, "Sn 5s": 5, "Bi 6p": 1, "the rest": 3}, "shares_of_the_lowest_empty_state_percent": {"Mo 4d": 62, "O 2p": 20, "Bi 6p": 10, "Sn 5p": 3, "the rest": 4}, "other_spins_edge_below_the_valence_band_top_eV": 0.63, "other_spins_edge_above_the_conduction_band_bottom_eV": 0.4, "top_and_bottom_have_opposite_spins": false}, "structure": {"cell": {"a": 4.886, "c": 9.948}, "sites": [["Bi", "2a", 0, 0, 0], ["Sn", "2a", 0, 0, 0.3417], ["Mo", "2a", 0, 0, 0.671], ["O", "4c", 0.1737, 0.1737, 0.5136], ["O", "4c", 0.2048, 0.2048, 0.8279], ["O", "4c", 0.2288, 0.2288, 0.1981]], "relaxed_in": "r²SCAN+U (U = 2.7 eV on Mo)", "starting_structure": "a calculated one from the Alexandria database"}, "ground_state": {"method": "r²SCAN+U", "program": "our DFT code", "energy_above_hull_meV_per_atom": 120, "magnetic_order": "ferromagnetic"}, "notes_on_the_results": {"notes": ["The remaining notes are on the crystal's structure and ground state.", "The electrons with a U may settle in several states, and this is the lowest that a search found in this cell."]}, "run_times": {"this_property": ["Our DFT code, r²SCAN+U single point with density of states (18 atoms, 75 k-points, 864-point k-mesh for the density of states, spin-polarised): 67 s on 16 vCPUs (AMD EPYC)."]}}